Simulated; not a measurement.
{"formula": "HfTeS", "space_group": "C2/m", "property": "band gap", "method": {"name": "HSE06, without phonons or spin–orbit coupling, but for the values that name the coupling", "program": "dft", "known_error": "In our tests HSE06 closed several narrow gaps, of up to 0.3 eV, and an optical one of 0.75 eV. A zero can also be false where the real crystal has a lower symmetry."}, "notes": ["The calculation keeps the crystal's symmetry, so it could miss a gap that needs orbitals or charges to order, or atoms to pair."], "caution": "The crystal's structure or ground state is in some doubt; see the notes after the results.", "structure": {"cell": {"a": 13.658, "b": 3.761, "c": 6.542, "beta": 91.89}, "sites": [["Hf", "2a", 0, 0, 0], ["Hf", "2d", 0, 0.5, 0.5], ["Te", "4i", 0.1376, 0, 0.3436], ["S", "4i", 0.4023, 0, 0.1625]], "relaxed_in": "r²SCAN+rVV10", "starting_structure": "a calculated one from the Alexandria database"}, "values": {"band_gap_eV": 0.0, "band_gap_with_spin_orbit_eV": 0.0}, "ground_state": {"method": "r²SCAN+rVV10", "program": "dft", "energy_above_hull_meV_per_atom": 36, "band_gap_eV": 0.0, "band_gap_with_spin_orbit_eV": 0.0, "magnetic_order": "none"}, "notes_on_the_results": {"notes": ["The valence and conduction bands overlap, by at least 0.20 eV.", "When HSE06 is made self-consistent with spin–orbit coupling, any gap is still under 0.05 eV.", "The remaining notes are on the crystal's structure and ground state.", "Another structure of this formula, one from the Materials Project in space group P3m1, lies 16 meV per atom below the crystal."]}, "run_times": {"this_property": ["HSE06 single point with band energies (6 atoms, 80 k-points, bands at 6 k-points): 49 s on 16 vCPUs (Intel Xeon).", "HSE06+SOC single point with band energies (6 atoms, 80 k-points, bands at 1 k-point): 2.6 min on 16 vCPUs (Intel Xeon).", "Together these used 55 vCPU-minutes."]}}